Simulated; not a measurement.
{"formula": "ScGaAl", "space_group": "P6_3/mmc", "property": "electric field gradients and quadrupole couplings", "method": {"name": "r²SCAN", "program": "dft", "known_error": "In our tests on 74 crystals, 83 quadrupole couplings of various elements lay typically 10% from the measured ones, and within 25% four times in five, though small ones can be far off."}, "notes": ["The gradients are for atoms at rest. Vzz is the tensor's principal value of largest size. A coupling is the size of eQVzz/h, for the isotope's tabulated quadrupole moment Q (Stone, IAEA, INDC(NDS)-0833, 2021)."], "caution": "Some of these results are doubtful; see the notes after them.", "values": {"sites": {"Sc": {"Vzz_1e21_V_per_m2": -2.75, "asymmetry": 0.0, "isotope": "45Sc", "quadrupole_coupling_size_MHz": 14.6, "highest_NQR_line_MHz": 3.14}, "Ga": {"Vzz_1e21_V_per_m2": 4.5, "asymmetry": 0.0, "isotope": "69Ga", "quadrupole_coupling_size_MHz": 18.6, "highest_NQR_line_MHz": 9.31}, "Al": {"Vzz_1e21_V_per_m2": 1.95, "asymmetry": 0.0, "Vzz_axis": "along c", "isotope": "27Al", "quadrupole_coupling_size_MHz": 6.91, "highest_NQR_line_MHz": 2.07}}}, "structure": {"cell": {"a": 4.36, "c": 6.443}, "sites": [["Sc", "2a", 0, 0, 0], ["Ga", "2c", "1/3", "2/3", 0.25], ["Al", "2d", "1/3", "2/3", 0.75]], "relaxed_in": "r²SCAN", "starting_structure": "a calculated one from the Alexandria database"}, "ground_state": {"method": "r²SCAN", "program": "dft", "energy_above_hull_meV_per_atom": 18, "magnetic_order": "none"}, "notes_on_the_results": {"notes": ["By Löwdin's projections, Al's p orbital along the axis of Vzz holds 0.72 electrons, and the two across it 0.77 each on average. These counts move charge from anions to cations, so they compare only between sites with like neighbours, and to about 0.03 electron. In our tests an imbalance of under 0.2 electron followed the gradient poorly.", "At Sc and Ga, a coarser mesh of k-points may change the gradient by up to a quarter, or by 0.04 × 10²¹ V/m² where it is small.", "The remaining notes are on the crystal's structure and ground state.", "Another structure of this formula, one from Alexandria in space group Pnma, lies 13 meV per atom below the crystal."]}, "run_times": {"this_property": ["r²SCAN single point with electric field gradients (6 atoms, 4,693 k-points): 11 s on 16 vCPUs (Intel Xeon).", "r²SCAN single point with electric field gradients (6 atoms, 2,250 k-points): 18 s on 4 vCPUs (Intel Xeon).", "r²SCAN single point (6 atoms, 1,152 k-points): 7 s on 4 vCPUs (AMD EPYC).", "Together these used 4.6 vCPU-minutes."]}}